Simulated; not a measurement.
{"formula": "LaPdBi", "space_group": "F-43m", "property": "band gap under pressure", "method": {"name": "r²SCAN+rVV10, from cells of slightly less and more volume with the shape and atoms relaxed, at 0 K", "program": "dft", "known_error": "In our tests of r²SCAN on nine mostly stiff crystals without moments, the gap's dE/d ln V was on average 1.0 eV from the measured one and its dE/dP 7 meV per GPa, though a soft crystal's error per GPa can be many times that."}, "notes": ["The remaining notes are on the crystal's structure and ground state.", "The ground state's two gaps alone don't show whether spin–orbit coupling has inverted the bands.", "Without spin–orbit coupling, the gap in r²SCAN+rVV10 of a compound of Pb, Bi or Po can be far wider than the real one, as it is in PbTe and Bi₂Te₃.", "With spin–orbit coupling a gap in r²SCAN+rVV10 is usually too narrow, unless the bands are inverted, so it needn't be nearer the real one than the gap without."], "caution": "Some of these results are doubtful; see the notes after them.", "values": {"gap_slope_with_pressure_meV_per_GPa": 2.0, "gap_slope_with_log_volume_eV": -0.16, "least_direct_gap_slope_with_log_volume_eV": -5.96, "hydrostatic_bulk_modulus_GPa": 79.9}, "structure": {"cell": {"a": 6.888}, "sites": [["La", "4a", 0, 0, 0], ["Pd", "4c", 0.25, 0.25, 0.25], ["Bi", "4b", 0.5, 0.5, 0.5]], "relaxed_in": "r²SCAN+rVV10", "starting_structure": "a calculated one from the Materials Project"}, "ground_state": {"method": "r²SCAN+rVV10", "program": "dft", "energy_above_hull_meV_per_atom": 0, "band_gap_eV": 0.35, "band_gap_with_spin_orbit_eV": 0.16, "magnetic_order": "none"}, "notes_on_the_results": {"notes": ["With 1% less and more volume (steps of 0.01 in ln V), and the shape and atoms relaxed, the pressure changes by +0.82 and −0.78 GPa, which is a bulk modulus of 79.9 GPa.", "The r²SCAN+rVV10 gap changes by +2 meV when squeezed and by −2 meV when stretched, so dE/d ln V is −0.16 eV and dE/dP is 2.0 meV per GPa.", "The least direct gap changes by +60 meV when squeezed and by −59 meV when stretched, so its dE/d ln V is −5.96 eV and its dE/dP is 74.7 meV per GPa.", "A slope of under 1 eV in the volume is within the method's error, so even its sign is unsure.", "Spin–orbit coupling more than halves the gap in r²SCAN+rVV10, so these values, which leave it out, may be far off."]}, "run_times": {"this_property": ["r²SCAN+rVV10 relaxation in a fixed cell, 3 runs (3 atoms, 8×8×8 k-mesh, 1 step): 8 to 10 s each on 4 vCPUs (AMD EPYC), summing to 27 s.", "r²SCAN+rVV10 single point with band energies, 3 runs (3 atoms, 7×7×7 k-mesh, bands at 21 k-points): 6 to 7 s each on 4 vCPUs (AMD EPYC), summing to 20 s.", "Together these used 3.1 vCPU-minutes."]}}